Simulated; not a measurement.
{"formula": "CsRbSr2As2", "space_group": "P4mm", "property": "spin–orbit splittings at the band edges", "method": {"name": "r²SCAN with spin–orbit coupling", "program": "dft", "known_error": "In our tests on 11 semiconductors with no atom heavier than tellurium, r²SCAN's split-off energies were typically 5% under the measured ones (in Carrier and Wei, arXiv:cond-mat/0403409), while its gaps are usually too narrow, and its spin splittings have had only one test against measurement (Sakano et al., arXiv:1205.3005)."}, "notes": ["The bands, and so the gap, were made self-consistent with spin–orbit coupling, with no atom moved.", "The remaining notes are on the crystal's structure and ground state.", "The gap in r²SCAN+rVV10 is typically 20 to 30% too narrow, by our tests."], "values": {"r²SCAN_gap_without_the_coupling_eV": 1.33, "r²SCAN_gap_with_the_coupling_eV": 1.33, "valence_top_at": "M", "conduction_bottom_at": "Γ", "valence_spin_splitting_meV": 0, "valence_spin_splitting_coefficient_α_eV_Å": "under 0.05", "conduction_spin_splitting_meV": 0, "conduction_spin_splitting_coefficient_α_eV_Å": "under 0.05"}, "structure": {"cell": {"a": 5.421, "c": 8.104}, "sites": [["Cs", "1a", 0, 0, 0], ["Rb", "1b", 0.5, 0.5, 0.2414], ["Sr", "2c", 0.5, 0, 0.6229], ["As", "1a", 0, 0, 0.4348], ["As", "1b", 0.5, 0.5, 0.8131]], "relaxed_in": "r²SCAN+rVV10", "starting_structure": "a calculated one from the Open Quantum Materials Database"}, "ground_state": {"method": "r²SCAN+rVV10", "program": "dft", "energy_above_hull_meV_per_atom": 16, "magnetic_order": "none"}, "notes_on_the_results": {"notes": ["Without the coupling, neither edge is a threefold level that lies clear of the other bands, so no split-off energy is given.", "Spins at the valence edge: the band's two branches lie within 1 meV of each other. Near M they have no splitting that is linear in k, or one with a coefficient under 0.05 eV Å. The fit gives about 0.023, which is too small to be resolved here.", "Spins at the conduction edge: the band's two branches lie within 1 meV of each other. Near Γ they have no splitting that is linear in k, or one with a coefficient under 0.05 eV Å. The fit gives about 0.044, which is too small to be resolved here."]}, "run_times": {"this_property": ["r²SCAN single point, 2 runs (6 atoms): 5 s (36 k-points) and 9 s (150 k-points) on 4 vCPUs (AMD EPYC).", "r²SCAN single point with band energies, 2 runs (6 atoms, 36 k-points): 7 s (bands at 6 k-points) and 8 s (bands at 46 k-points) on 4 vCPUs (AMD EPYC).", "r²SCAN+SOC single point with band energies (6 atoms, 36 k-points, with a search for the band edges over many further k-points): 17 s on 16 vCPUs (AMD EPYC).", "Together these used 6.5 vCPU-minutes."]}}